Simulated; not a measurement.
{"series": "Responses to fields and strains: Hf0.5Zr0.5O2 with 1 X on cation sites and 1 anion vacancy, in a cell of 32 formula units, as a (111) film at -3% strain", "what_changes": "the element X", "about": "These values are gathered from the members' own records, and the series may have further members that aren't given here. A pair of members is compared in the methods that have both. The methods disagree on it if two put it in opposite orders, each by more than any stated margin, and it's otherwise too close to tell if one is within that margin. Signs are counted likewise. A percentage is null where the mean size is within the margin. Agreement between methods doesn't show that they're right.", "quantities": [{"quantity": "the polar phase's static permittivity normal to the film", "methods_and_checks": ["DFT, for one domain at 0 K, from structures that the learned potential PET-MAD proposed. Each functional has its own relaxations. Against measurements, the static permittivity of stress-free cells in r²SCAN+rVV10 had errors of −31 to +145% (8 values) in HfO2 and its alloys and −11 to +27% (6 values) in ZrO2 and its alloys."], "members": [{"member": "Sr", "r²SCAN+rVV10": 24.1, "r²SCAN": 25.3, "PBEsol": 25.8, "LDA": 24.1}, {"member": "Mg", "r²SCAN+rVV10": 24.0, "r²SCAN": 24.9, "PBEsol": 25.4, "LDA": 23.9}, {"member": "Ca", "r²SCAN+rVV10": 24.7, "r²SCAN": 25.8, "PBEsol": 26.3, "LDA": 25.0}, {"member": "Ba", "r²SCAN+rVV10": 24.0, "r²SCAN": 25.0, "PBEsol": 25.5, "LDA": 23.8}], "agreement": {"margin": 0.2, "all methods": {"on_each_member's_sign": {"agree": 4, "disagree": 0}, "on_each_pair's_order": {"agree": 3, "disagree": 0, "too_close_to_tell": 3}}, "r²SCAN against r²SCAN+rVV10": {"on_each_member's_sign": {"agree": 4, "disagree": 0}, "on_each_pair's_order": {"agree": 3, "disagree": 0, "too_close_to_tell": 3}, "mean_difference": 1.05, "mean_absolute_difference_as_percent_of_the_mean_size": 4.3, "mean_absolute_difference_in_changes_between_members_as_percent_of_their_mean_size": 45.5}, "PBEsol against r²SCAN+rVV10": {"on_each_member's_sign": {"agree": 4, "disagree": 0}, "on_each_pair's_order": {"agree": 3, "disagree": 0, "too_close_to_tell": 3}, "mean_difference": 1.55, "mean_absolute_difference_as_percent_of_the_mean_size": 6.4, "mean_absolute_difference_in_changes_between_members_as_percent_of_their_mean_size": 45.5}, "LDA against r²SCAN+rVV10": {"on_each_member's_sign": {"agree": 4, "disagree": 0}, "on_each_pair's_order": {"agree": 3, "disagree": 0, "too_close_to_tell": 3}, "mean_difference": 0.0, "mean_absolute_difference_as_percent_of_the_mean_size": 0.6, "mean_absolute_difference_in_changes_between_members_as_percent_of_their_mean_size": 72.7}}}, {"quantity": "the polar phase's e33, in C/m²", "methods_and_checks": ["DFT, for one domain at 0 K, from structures that the learned potential PET-MAD proposed. Each functional has its own relaxations. Signs are for an axis along the polarisation, as counted from the fluorite structure. This quantity wasn't checked against measurements in HfO2 or ZrO2."], "members": [{"member": "Sr", "r²SCAN+rVV10": -2.61, "r²SCAN": -2.25, "PBEsol": -2.5, "LDA": -3.02}, {"member": "Mg", "r²SCAN+rVV10": -2.23, "r²SCAN": -1.95, "PBEsol": -2.13, "LDA": -2.52}, {"member": "Ca", "r²SCAN+rVV10": -2.44, "r²SCAN": -2.08, "PBEsol": -2.29, "LDA": -2.83}, {"member": "Ba", "r²SCAN+rVV10": -2.62, "r²SCAN": -2.29, "PBEsol": -2.56, "LDA": -2.99}], "agreement": {"margin": 0.015, "all methods": {"on_each_member's_sign": {"agree": 4, "disagree": 0}, "on_each_pair's_order": {"agree": 5, "disagree": 1}}, "r²SCAN against r²SCAN+rVV10": {"on_each_member's_sign": {"agree": 4, "disagree": 0}, "on_each_pair's_order": {"agree": 5, "disagree": 0, "too_close_to_tell": 1}, "mean_difference": 0.332, "mean_absolute_difference_as_percent_of_the_mean_size": 13.4, "mean_absolute_difference_in_changes_between_members_as_percent_of_their_mean_size": 20.1}, "PBEsol against r²SCAN+rVV10": {"on_each_member's_sign": {"agree": 4, "disagree": 0}, "on_each_pair's_order": {"agree": 5, "disagree": 0, "too_close_to_tell": 1}, "mean_difference": 0.105, "mean_absolute_difference_as_percent_of_the_mean_size": 4.2, "mean_absolute_difference_in_changes_between_members_as_percent_of_their_mean_size": 20.9}, "LDA against r²SCAN+rVV10": {"on_each_member's_sign": {"agree": 4, "disagree": 0}, "on_each_pair's_order": {"agree": 5, "disagree": 0, "too_close_to_tell": 1}, "mean_difference": -0.365, "mean_absolute_difference_as_percent_of_the_mean_size": 14.7, "mean_absolute_difference_in_changes_between_members_as_percent_of_their_mean_size": 28.4}}}, {"quantity": "the polar phase's d33 with its plane clamped, in pm/V", "methods_and_checks": ["DFT, for one domain at 0 K, from structures that the learned potential PET-MAD proposed. Each functional has its own relaxations. Signs are for an axis along the polarisation, as counted from the fluorite structure. This quantity wasn't checked against measurements in HfO2 or ZrO2."], "members": [{"member": "Sr", "r²SCAN+rVV10": -5.3, "r²SCAN": -6.04, "PBEsol": -5.7, "LDA": -5.37}, {"member": "Mg", "r²SCAN+rVV10": -4.34, "r²SCAN": -4.85, "PBEsol": -4.4, "LDA": -3.99}, {"member": "Ca", "r²SCAN+rVV10": -5.48, "r²SCAN": -6.04, "PBEsol": -5.61, "LDA": -5.53}, {"member": "Ba", "r²SCAN+rVV10": -4.7, "r²SCAN": -5.43, "PBEsol": -5.06, "LDA": -4.5}], "agreement": {"margin": 0.05, "all methods": {"on_each_member's_sign": {"agree": 4, "disagree": 0}, "on_each_pair's_order": {"agree": 5, "disagree": 1}}, "r²SCAN against r²SCAN+rVV10": {"on_each_member's_sign": {"agree": 4, "disagree": 0}, "on_each_pair's_order": {"agree": 5, "disagree": 0, "too_close_to_tell": 1}, "mean_difference": -0.635, "mean_absolute_difference_as_percent_of_the_mean_size": 12.8, "mean_absolute_difference_in_changes_between_members_as_percent_of_their_mean_size": 21.4}, "PBEsol against r²SCAN+rVV10": {"on_each_member's_sign": {"agree": 4, "disagree": 0}, "on_each_pair's_order": {"agree": 5, "disagree": 1}, "mean_difference": -0.238, "mean_absolute_difference_as_percent_of_the_mean_size": 4.8, "mean_absolute_difference_in_changes_between_members_as_percent_of_their_mean_size": 31.1}, "LDA against r²SCAN+rVV10": {"on_each_member's_sign": {"agree": 4, "disagree": 0}, "on_each_pair's_order": {"agree": 6, "disagree": 0}, "mean_difference": 0.107, "mean_absolute_difference_as_percent_of_the_mean_size": 3.4, "mean_absolute_difference_in_changes_between_members_as_percent_of_their_mean_size": 37.6}}}, {"quantity": "the tetragonal phase's static permittivity normal to the film, with its fourfold axis at about 55° to the film's normal", "methods_and_checks": ["DFT, for one domain at 0 K, from structures that the learned potential PET-MAD proposed. Each functional has its own relaxations. Against measurements, the static permittivity of stress-free cells in r²SCAN+rVV10 had errors of −31 to +145% (8 values) in HfO2 and its alloys and −11 to +27% (6 values) in ZrO2 and its alloys."], "members": [{"member": "Sr", "note": "In every method the tetragonal cell has distorted with the cell's own period, and only 0 to 15% of the Hf and Zr that could have eight bonds keep them. That can halve its permittivity.", "r²SCAN+rVV10": 21.8, "r²SCAN": 21.1, "PBEsol": 21.3, "LDA": 22.2}, {"member": "Mg", "note": "In every method the tetragonal cell has distorted with the cell's own period, and only 4 to 52% of the Hf and Zr that could have eight bonds keep them. That can halve its permittivity.", "r²SCAN+rVV10": 24.0, "r²SCAN": 19.9, "PBEsol": 20.3, "LDA": 30.1}, {"member": "Ca", "note": "In every method the tetragonal cell has distorted with the cell's own period, and only 4 to 11% of the Hf and Zr that could have eight bonds keep them. That can halve its permittivity.", "r²SCAN+rVV10": 18.4, "r²SCAN": 17.8, "PBEsol": 18.3, "LDA": 20.8}, {"member": "Ba", "note": "In every method the tetragonal cell has distorted with the cell's own period, and only 4 to 11% of the Hf and Zr that could have eight bonds keep them. That can halve its permittivity.", "r²SCAN+rVV10": 34.5, "r²SCAN": 39.7, "PBEsol": 35.5, "LDA": 30.6}], "agreement": {"margin": 0.3, "all methods": {"on_each_member's_sign": {"agree": 4, "disagree": 0}, "on_each_pair's_order": {"agree": 5, "disagree": 1}}, "r²SCAN against r²SCAN+rVV10": {"on_each_member's_sign": {"agree": 4, "disagree": 0}, "on_each_pair's_order": {"agree": 5, "disagree": 1}, "mean_difference": -0.05, "mean_absolute_difference_as_percent_of_the_mean_size": 10.7, "mean_absolute_difference_in_changes_between_members_as_percent_of_their_mean_size": 55.4}, "PBEsol against r²SCAN+rVV10": {"on_each_member's_sign": {"agree": 4, "disagree": 0}, "on_each_pair's_order": {"agree": 5, "disagree": 1}, "mean_difference": -0.825, "mean_absolute_difference_as_percent_of_the_mean_size": 5.4, "mean_absolute_difference_in_changes_between_members_as_percent_of_their_mean_size": 28.7}, "LDA against r²SCAN+rVV10": {"on_each_member's_sign": {"agree": 4, "disagree": 0}, "on_each_pair's_order": {"agree": 6, "disagree": 0}, "mean_difference": 1.25, "mean_absolute_difference_as_percent_of_the_mean_size": 13.0, "mean_absolute_difference_in_changes_between_members_as_percent_of_their_mean_size": 63.4}}}]}